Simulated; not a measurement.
{"formula": "Cs2UBr5Cl", "space_group": "I4mm", "property": "effective masses", "method": {"name": "r²SCAN+U without spin–orbit coupling or phonons, as the bare bands' conductivity masses, averaged over each edge's carriers at 300 K", "program": "The DFT code and BoltzTraP2 26.3.1"}, "notes": ["A carrier's mass is the harmonic mean over directions.", "The distance to the next band is the least at one k-point, among the states within 0.1 eV of the edge.", "The masses are averaged over magnetic domains.", "A density-of-states mass is that of one band with both spins which would hold as many carriers.", "The moments are held in their order, which a real crystal may have lost at 300 K. Another order, even of nearly the same energy, can halve or double a heavy mass.", "These masses can depend strongly on the U, and with the same U two codes differed by a quarter in one of our tests. Real carriers in such a crystal may hop as small polarons, which are left out.", "In reality an actinide's 5f bands are much changed by spin–orbit coupling and by correlation, which are left out, so the figures for any edge that is made of them are only a rough guide.", "Coordinates of k are in the reciprocal axes of the conventional cell.", "The remaining notes are on the crystal's structure and ground state.", "The ground state's moments on uranium are the spins alone, without the orbital moments that spin–orbit coupling brings. The real moments on uranium, and their order, may be quite different, or they may vanish.", "In our tests on UO₂, CeO₂ and CeF₃, the gap in r²SCAN+U was about 1 to 3 eV too narrow (against the measured gaps in Chen and Kaltsoyannis, J. Phys. Chem. C 126, 11426, 2022; Lukens et al., Chemical Science, 2023; and Itoh et al., Journal of Luminescence, 2009).", "With spin–orbit coupling a gap in r²SCAN+U is usually too narrow, so it needn't be nearer the real one than the gap without.", "r²SCAN+U can choose the wrong magnetic order, or give one to a crystal that really has none."], "caution": "Some of these results are doubtful; see the notes after them.", "values": {"electron_mass_mₑ": 10, "electron_masses_by_direction_mₑ": {"in the ab plane": 12, "along c": 8.3}, "electron_density_of_states_mass_mₑ": 7.7, "effective_density_of_conduction_states_at_300_K_per_cm3": 5.4e+20, "conduction_bottom_at": "zone-boundary point k = (0.5, 0, 0.5)", "distance_to_the_next_conduction_band_of_its_spin_eV": 0.0, "distance_to_the_conduction_bottom_of_the_other_spin_eV": 0.98, "hole_mass_mₑ": 8.7, "hole_masses_by_direction_mₑ": {"in the ab plane": 8.3, "along c": 9.6}, "hole_density_of_states_mass_mₑ": 3.7, "effective_density_of_valence_states_at_300_K_per_cm3": 1.8e+20, "valence_top_at": "zone-boundary point k = (0.5, 0, 0.5)", "distance_to_the_next_valence_band_of_its_spin_eV": 0.01, "distance_to_the_valence_top_of_the_other_spin_eV": 0.91}, "structure": {"cell": {"a": 7.931, "c": 11.054}, "sites": [["Cs", "4b", 0, 0.5, 0], ["U", "2a", 0, 0, 0.2484], ["Br", "2a", 0, 0, 0.5], ["Br", "8c", 0.249, 0.249, 0.2505], ["Cl", "2a", 0, 0, 0.0125]], "relaxed_in": "r²SCAN+U (U = 1 eV on uranium)", "starting_structure": "a calculated one from the Alexandria database"}, "ground_state": {"method": "r²SCAN+U", "program": "dft", "energy_above_hull_meV_per_atom": 2, "magnetic_order": "ferromagnetic", "kind_of_order_is_decided_in_this_method": false}, "notes_on_the_results": {"notes": ["The gap of these bands, 1.73 eV, is well under HSE06's, 3.09, so their edges may be other states than the real ones, or have other shapes.", "The remaining notes are on the crystal's structure and ground state.", "The magnetic order is undecided, since the lowest states are too close to rank with confidence. The spins lie 7.9 Å or more apart and hardly couple, so they would be paramagnetic at all but the lowest temperatures.", "The gap depends on the order: in r²SCAN+U and on the same k-points, another state, with opposed spins and no net moment, has a gap that is 0.09 eV wider.", "An order of the f orbitals strains the crystal by up to 0.4% and shifts atoms by up to 0.08 Å, which is averaged out in the structure that is given."], "on_the_method": {"known_error": "We have no test on magnets or on bands as narrow as its electrons' and holes', whose masses depend strongly on the functional and the U, and whose real carriers often hop as small polarons."}}, "run_times": {"this_property": ["r²SCAN+U single point with band energies, 5 runs (9 atoms, 128 k-points, spin-polarised): from 22 s (bands at 14 k-points) to 1.9 min (bands at 281 k-points) on 16 vCPUs, summing to 7.4 min.", "BoltzTraP2, band interpolation and Boltzmann transport (9 atoms, 4 bands, 301 irreducible k-points): 5 s on 4 vCPUs (AMD EPYC).", "Together these used 2.0 vCPU-hours."]}}